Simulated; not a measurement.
{"formula": "Y3Fe5O12", "space_group": "Ia-3d", "property": "the electronic and static permittivities, Born charges and optical vibrations at Γ", "method": {"name": "the dielectric response, starting from the crystal as relaxed in r²SCAN+U (U = 2.5 eV on Fe)", "program": "our DFT code", "run_in": "PBEsol+U", "as_run": ["Perturbation theory here doesn't take r²SCAN+U with spin, so the crystal was relaxed again in PBEsol+U, with a U of 3.5 eV on Fe. Its cell is then 1.5% smaller, and its gap on the k-mesh is 1.60 eV."], "by_quantity": ["birefringence: PBEsol+U, of the electrons alone, at long wavelengths, on the crystal relaxed again in that, with a U of 3.5 eV on Fe; in size", "electronic permittivity, static permittivity: PBEsol+U, on the crystal relaxed again in that, with a U of 3.5 eV on Fe", "refractive index: PBEsol+U, of the electrons alone, at long wavelengths, on the crystal relaxed again in that, with a U of 3.5 eV on Fe"], "in_general": "Perturbation theory gives the electronic permittivity and Born charges, without dispersion corrections. Where it can't take the ground state's functional, the crystal is relaxed in another. Harmonic vibrations give the ions' part. Against measurements, r²SCAN's electronic permittivity was typically 5% off (HSE06's 2%), at worst 31% high or 66% low, and the top frequency 3%. Across 120 crystals, r²SCAN's static permittivity was typically 4% off below 20, and 21% above. Our DFT code gives the electrons' response and force constants. A repeat uses VASP. Our own scripts take slopes where VASP gives only forces or Berry phases, impose symmetry and sum rules, find the modes, and apply Gonze and Lee's formulas.", "caveats": ["In our tests on other crystals, without a U, PBEsol's electronic permittivity was typically 10% above measurement, and more at narrow gaps."]}, "notes": ["Our DFT code calculated the response to a field and the vibrations at Γ by perturbation theory in PBEsol+U, for the relaxed crystal, in its magnetic order."], "values": {"electronic_permittivity": 5.88, "static_permittivity": 18.2, "refractive_index": 2.426, "birefringence": 0, "lowest_optical_vibration_at_Γ_in_cm⁻¹": 95, "highest_vibration_at_Γ_without_the_longitudinal_shift_in_cm⁻¹": 706, "highest_vibration_at_Γ_with_the_longitudinal_shift_in_cm⁻¹": 706}, "structure": {"cell": {"a": 12.394}, "sites": [["Y", "24c", 0.125, 0, 0.25], ["Fe", "16a", 0, 0, 0], ["Fe", "24d", 0.375, 0, 0.25], ["O", "96h", 0.0268, 0.0568, 0.6507]], "relaxed_in": "r²SCAN+U (U = 2.5 eV on Fe)", "starting_structure": "a measured one from the Crystallography Open Database"}, "notes_on_the_results": {"notes": ["Perturbation theory here doesn't take r²SCAN+U with spin, so the crystal was relaxed again in PBEsol+U, with a U of 3.5 eV on Fe. Its cell is then 1.5% smaller, and its gap on the k-mesh is 1.60 eV. In our tests on other crystals, without a U, PBEsol's electronic permittivity was typically 10% above measurement, and more at narrow gaps.", "Electronic permittivity ε∞, with the ions held: 5.88. Well below the gap and above the vibrations, the mean gives a refractive index of 2.426.", "Born charges in e, as means over directions: Y +3.93, Fe1 +4.13, Fe2 +2.83 (principal values +2.47, +2.47 and +3.54), O −2.38 (principal values −3.18, −2.05 and −1.90).", "Static permittivity, with the ions free and the cell held: 18.2. Of the 12.3 that the ions add to the mean, 3.06 comes from the vibration at 294 cm⁻¹ (kinetic energy 52% O, 30% Fe and 18% Y), 1.83 from that at 314 cm⁻¹ (74% O and 25% Fe) and 1.15 from that at 219 cm⁻¹ (36% Fe, 35% O and 28% Y). The lowest vibration that adds 0.1 or more is at 101 cm⁻¹ (70% Fe and 23% O), and adds 0.64. The polar vibrations' mean frequency, weighted by what each adds and taken over inverse squares, is 224 cm⁻¹.", "Optical vibrations at Γ, without the longitudinal shift, run from 95 to 706 cm⁻¹, and number 237. The lowest one's kinetic energy is 65% Y, 20% Fe and 14% O, and the highest one's 85% O and 14% Fe. With the field that a long polar wave brings, the polar vibrations reach 680 cm⁻¹ at most, so the highest frequency is still the 706 of one that isn't polar."]}, "run_times": {"this_calculation": ["Our DFT code, PBEsol+U single point, 2 runs (80 atoms, spin-polarised): 42 s (3×3×3 k-mesh) and 2.3 min (4×4×4 k-mesh) on 16 vCPUs.", "Our DFT code, PBEsol+U relaxation (80 atoms, 3×3×3 k-mesh, spin-polarised, 5 steps): 2.4 min on 16 vCPUs (AMD EPYC).", "Our DFT code, PBEsol+U single point with band energies, 3 runs (80 atoms, 4×4×4 k-mesh, spin-polarised): from 80 s (bands at 2 k-points) to 2.9 min (bands at 8 k-points) on 16 vCPUs, summing to 6.1 min.", "Our DFT code, PBEsol+U DFPT Γ-point phonons, permittivity and Born charges with their ground state (80 atoms, 3×3×3 k-mesh, 4×4×4 k-mesh for the field's response in a reduced basis, spin-polarised): 45 min on 32 vCPUs (AMD EPYC).", "Together these used 27 vCPU-hours."]}}